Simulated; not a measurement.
{"step": "C2H6* → C2H5* + H*", "face": "Mo₅Si₃(110)", "about": "Part of a network of reactions for the thermal atomic layer deposition of Mo5Si3 on itself. The slab was cut from the crystal at rev-vdW-DF2's lattice (a = 9.661, c = 4.905 Å), and is 6.8 Å thick, with its lowest 39% of atoms held and Si outermost. In rev-vdW-DF2 it had the lowest surface energy of 18 endings of 3 low-index faces that aren't polar, each in its smallest cell, at chemical potentials midway between those of the film's equilibria with its two neighbouring solids. In rev-vdW-DF2's tests of this slab with Cl, CO and an adatom, a finer k-mesh than the energies' moved an energy of adsorption by up to 0.01 eV (0.7%), a wider cell (where the site was the same) by 0.010 eV (0.5%), and more held layers by 0.11 eV (5.8%), where the percentages are of those energies' mean size.", "method": "Plane-wave PAW DFT in our DFT code. rev-vdW-DF2 made the structures and vibrations, from starts that learned potentials proposed, and r²SCAN+rVV10, optB88-vdW and RPBE are single points on those structures. optB88-vdW is close kin to rev-vdW-DF2, so their agreement shows little, and RPBE has no dispersion, so it binds large fragments too weakly. A star marks what is adsorbed. Each fragment is alone in its cell on a clean face, where a film that grows is crowded and rough. Energies are electronic, with no zero-point energy unless they say so. The slab is Mo30Si24, with its lowest 21 atoms held, in a cell of 1.01 nm² by 25 Å, with a dipole correction. Its k-mesh is 2×2 shifted for structures and 3×3 for energies, which are extrapolated from a Gaussian smearing of 0.2 eV. Each energy had a search for lower electronic states. rev-vdW-DF2's also tested for a magnet, and the other methods have spin only where it found one. Wavenumbers are with the slab held still, so by the reduced mass the stretch of a bond to one of its atoms is too low, by up to about half where that atom is much the lighter. Reactants and products are each at their lowest found, and apart, from runs that aren't among those timed here. Free molecules and solids were relaxed in rev-vdW-DF2 too, in cells and meshes of their own, and each method has one cutoff for them and the slab. Atoms count as bonded within 1.22 times the sum of their covalent radii plus 0.1 Å, and hollows of different stacking aren't told apart.", "search": "The learned potential PET-MAD began 18 scans and 40 guesses with the bonds half made, and refined the lowest, which it also tried at 24 other places. Another learned potential climbed from 32 copies of the lowest tops. DFT tried 4 of the lowest paths, and a lower one may exist. Moves between sites and conformers are taken to be faster than the step. One calculator jumped between all these structures, which is the likely cause of any warning on its trajectory's energy.", "known_errors": ["Against 15 barriers of small molecules on Ru, Rh, Ir and NiAl, derived from measurements (three are those of functionals that match molecular beams, one of them RPBE), the mean absolute error was 0.41 eV (46% of the mean size) in rev-vdW-DF2, 0.50 (55%) in r²SCAN+rVV10, 0.35 (39%) in optB88-vdW and 0.16 (18%) in RPBE. On average rev-vdW-DF2 put the 7 from the gas 0.56 eV (77%) too low, the 5 splittings on the surface 0.29 eV (31%) too low and the 3 recombinations 0.28 eV (22%) too high. In rev-vdW-DF2, 29 differences between them of over 0.2 eV (0.87 on average) were 58% off, and 86% had the right sign. So rev-vdW-DF2 missed our pass mark (0.2 eV and 25%, with differences under 50% off and 85% right in sign). RPBE met it. Trends between faces are barely tested. No measured case had a halogen, a precursor or a large ligand, or was on Mo or a silicide.", "A random 162 steps were searched again on PET-MAD alone, about three times as hard and from another seed. In rev-vdW-DF2 its top was over 0.1 eV lower (about 14% of a typical barrier) in 24, and that much higher in 11. Only 10 of the lower ones were converged saddles that lead to the products, and those were at most 0.5 eV lower.", "As a test of the program alone, VASP made r²SCAN+rVV10 single points on the same structures for 1099 steps of smaller fragments without spin. Its barriers differed from our DFT code's by a mean 0.004 eV (0.6% of their mean size), and by at most 0.03."], "outcome": "The top is a saddle that was converged on DFT's forces, with a negative curvature along its mode. DFT relaxations from its two sides gave the structures before and after it. Those could stop at 0.05 eV/Å, so either may be a shelf and no true minimum.", "top_above_the_reactants_eV": {"rev-vdW-DF2": 0.99, "r²SCAN+rVV10": 1.04, "optB88-vdW": 1.07, "RPBE": 1.36, "range": "0.37 eV, 33% of their mean size (0.08 eV without RPBE)"}, "top_above_the_free_molecule_eV": {"rev-vdW-DF2": 0.75, "r²SCAN+rVV10": 0.78, "optB88-vdW": 0.76, "RPBE": 1.48, "range": "0.73 eV, 77% of their mean size (0.03 eV without RPBE)", "signs": "agree"}, "reaction_energy_eV": {"rev-vdW-DF2": -0.28, "r²SCAN+rVV10": -0.35, "optB88-vdW": -0.23, "RPBE": -0.05, "range": "0.30 eV, 132% of their mean size (0.12 eV without RPBE)", "signs": "agree"}, "rates": {"about": "By transition-state theory, at kT/h over the highest in free energy of the top and the two sides, with no tunnelling, diffusion or count of equivalent paths. Where two fragments meet, a constant is per site, and is to be multiplied by both coverages. The adsorbate's atoms vibrate harmonically on a rigid slab, with imaginary modes and those under 50 cm⁻¹ raised to that, which understates the entropy of what is loosely bound.", "°C": [200, 300, 400], "forward": {"rev-vdW-DF2_zero_point_change_to_the_top_eV": -0.12, "rev-vdW-DF2_prefactor_over_the_top_at_300_°C_per_s": "3.9e+10", "log10_rate_constant_per_s": {"rev-vdW-DF2": [1.3, 2.9, 4.1], "r²SCAN+rVV10": [0.8, 2.5, 3.7], "optB88-vdW": [0.6, 2.3, 3.5], "RPBE": [-2.6, -0.3, 1.3], "range": [3.9, 3.2, 2.8], "range_without_RPBE": [0.7, 0.6, 0.6]}}, "backward": {"rev-vdW-DF2_zero_point_change_to_the_top_eV": -0.04, "rev-vdW-DF2_prefactor_over_the_top_at_300_°C_per_s": "6.6e+12", "log10_rate_constant_per_s": {"rev-vdW-DF2": [-0.4, 2.0, 3.6], "r²SCAN+rVV10": [-1.6, 1.0, 2.8], "optB88-vdW": [-0.6, 1.8, 3.5], "RPBE": [-1.8, 0.8, 2.6], "range": [1.4, 1.2, 1.0], "range_without_RPBE": [1.2, 1.0, 0.8]}}, "from_the_gas": {"about": "Of an ideal gas that is trapped at every collision, and then either leaves or takes this step, on 15 sites a nm².", "collisions_per_site_and_s_at_10_Pa": [15000.0, 13000.0, 12000.0], "log10_chance_per_collision": {"rev-vdW-DF2": [-10.2, -8.8, -7.9], "r²SCAN+rVV10": [-10.5, -9.1, -8.1], "optB88-vdW": [-10.3, -8.9, -7.9], "RPBE": [-18.0, -15.3, -13.3], "range": [7.8, 6.5, 5.4], "range_without_RPBE": [0.3, 0.3, 0.2]}}}, "in_rev-vdW-DF2": {"apart": {"C2H6*": "no bond to the slab", "C2H5*": "C to 1 Si", "H*": "H to 2 Mo"}, "along_the_path": {"before": {"eV_against_the_top_on_the_structures_mesh": -0.94, "parting_C1–H3_Å": 1.1, "bonded": "no bond to the slab"}, "top": {"eV_against_the_top_on_the_structures_mesh": 0.0, "parting_C1–H3_Å": 1.69, "bonded": "C to 1 Mo; H to 2 Mo"}, "after": {"eV_against_the_top_on_the_structures_mesh": -0.02, "parting_C1–H3_Å": 1.91, "bonded": "C to 1 Mo; H to 2 Mo"}}, "at_the_top": {"bonds_to_the_slab_Å": {"C1–Mo(s)": [2.44], "H3–Mo(s)": [1.79, 1.91]}, "own_bonds_Å": {"C1–H2": 1.1, "C1–H4": 1.1, "C1–C5": 1.52, "C5–H6": 1.1, "C5–H7": 1.1, "C5–H8": 1.1}, "bader_charge_e": -0.43, "bader_charges_e": {"C1": -0.2, "H2": 0.0, "H3": -0.24, "H4": 0.0, "C5": 0.03, "H6": 0.0, "H7": -0.01, "H8": -0.01}, "work_function_eV": {"clean": 4.92, "with_it": 4.69}, "d_band_centre_of_the_bonded_atoms_when_clean_eV": -0.32, "largest_move_of_a_slab_atom_Å": 0.29, "wavenumbers_cm-1": "246i 69 79 195 218 310 384 568 798 931 992 1022 1124 1200 1352 1410 1427 1431 1561 2907 2954 2966 2978 3010", "structure_Å": "C1 0.00 0.00 1.68; H2 0.46 0.94 2.01; H3 -0.64 -0.78 0.33; H4 -1.06 0.06 1.95; C5 0.69 -1.20 2.30; H6 0.60 -1.16 3.40; H7 0.25 -2.15 1.97; H8 1.76 -1.23 2.06; Mo(s) 0.32 0.30 -0.73; Mo(s) -1.59 -1.75 -1.01"}}, "notes": ["In RPBE the reactant lies above the free molecule at this structure, so that method's rates here mean little.", "No barrier was sought between the gas and its adsorbed state."], "run_times": ["a search for a fragment's poses with the learned potential PET-MAD (62 atoms): 93 s on 16 vCPUs (Intel Xeon).", "a search for a step's saddles with the learned potential PET-MAD (62 atoms): 950 s on 16 vCPUs (AMD EPYC).", "rev-vdW-DF2 search for a saddle and its ends in our DFT code, with the learned potential PET-MAD choosing the steps, 2 runs (62 atoms): 707 to 1,631 s each on 16 vCPUs (Intel Xeon).", "rev-vdW-DF2 relaxation of a slab in our DFT code (54 atoms): 20 s on 16 vCPUs (AMD EPYC).", "rev-vdW-DF2 single point on a slab in our DFT code, with a search for lower electronic states, 3 runs (54 to 62 atoms): 17 to 209 s each on 16 vCPUs (AMD EPYC, Intel Xeon).", "r²SCAN+rVV10 single point on a slab in our DFT code, with a search for lower electronic states, 2 runs (54 to 62 atoms): 51 to 99 s each on 16 vCPUs (AMD EPYC).", "optB88-vdW single point on a slab in our DFT code, with a search for lower electronic states, 2 runs (54 to 62 atoms): 41 to 45 s each on 16 vCPUs (Intel Xeon).", "RPBE single point on a slab in our DFT code, with a search for lower electronic states, 2 runs (54 to 62 atoms): 41 to 52 s each on 16 vCPUs (Intel Xeon).", "searches for saddles and their ends with a learned potential, and not DFT (62 atoms): 35 s on one shared H100.", "rev-vdW-DF2 force constants of an adsorbate by finite differences in our DFT code, 2 runs (62 atoms): 196 to 572 s each on 16 vCPUs (AMD EPYC, Intel Xeon)."]}